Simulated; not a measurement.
{"formula": "La3Se4", "space_group": "I-43d", "property": "relaxed structure and ground state", "method": {"name": "vdW-DF-cx", "program": "VASP 6.6.1", "in_general": "The crystal is relaxed with density functional theory in VASP, a plane-wave PAW code, using vdW-DF-cx, a nonlocal van der Waals functional, with spin. DFT starts from a learned potential's guess (PET-MAD or PET-OMat) where that lies near the starting structure, and from the starting structure too where the guess goes far. A few collinear magnetic orders are tried wherever a moment survives, and the relaxation keeps the starting symmetry unless such an order lowers it. All this is at 0 K, for perfectly ordered crystals, without zero-point energy, spin–orbit coupling or a Hubbard U. VASP gives the energies, forces and stresses, and our own optimiser moves the atoms and the cell, with the stress corrected for the finite cutoff."}, "values": {"volume_Å3_per_atom": 25.87, "density_g_per_cm3": 6.72, "formation_energy_eV_per_atom": -2.086, "band_gap_eV": 0.0, "magnetic_order": "none"}, "structure": {"cell": {"a": 8.981}, "sites": [["La", "12a", 0.375, 0, 0.25], ["Se", "16c", 0.0763, 0.0763, 0.0763]], "relaxed_in": "vdW-DF-cx", "starting_structure": "a measured one from the Crystallography Open Database", "before_relaxation": {"space_group": "I-43d", "cell": {"a": 9.06}, "sites": [["La", "12a", 0.375, 0, 0.25], ["Se", "16c", 0.075, 0.075, 0.075]]}}, "measured": ["Measured at an unlisted temperature: a = 9.060 Å (Solid Compound of Transition Elements, Int. Conference Stuttgart 1979, page 114, 1973; COD 1537932). The relaxed volume is 2.6% smaller. In the measured cell, the relaxed fractional coordinates put every atom within 0.02 Å of its measured place."], "notes_on_the_results": {"notes": ["Relaxed La₃Se₄: space group I-43d, 14 atoms in the primitive cell, 25.87 Å³ per atom, 6.72 g/cm³", "Neighbours: La has 8 Se (4 at 3.04 and 4 at 3.18 Å). Se has 6 La (3 at 3.04 and 3 at 3.18 Å).", "Formation energy: −2.086 eV per atom, from double hcp La (space group P6_3/mmc) and trigonal Se (space group P3_121).", "Magnetism: no moments. No lower state came from starting with parallel spins.", "Band gap (vdW-DF-cx): none, so it is a metal. The density of states at the Fermi level, averaged over about 0.1 eV, is 0.98 per eV per atom."]}, "run_times": {"this_calculation": ["VASP, vdW-DF-cx single point, 4 runs (14 atoms): from 64 s (4×4×4 k-mesh, light settings) to 93 s (5×5×5 k-mesh) on 16 vCPUs, summing to 5.2 min.", "The learned potential PET-OMat, finite-difference Hessian to precondition DFT's relaxation (14 atoms): 7 s on 4 vCPUs (Intel Xeon).", "VASP, vdW-DF-cx relaxation (14 atoms, 4×4×4 k-mesh, 4 steps): 4.0 min on 16 vCPUs (Intel Xeon).", "VASP, vdW-DF-cx single point with band energies (14 atoms, 5×5×5 k-mesh, bands at 32 k-points): 4.5 min on 16 vCPUs (Intel Xeon).", "Together these used 3.7 vCPU-hours."]}}